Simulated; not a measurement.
{"formula": "Pa2SCl8", "space_group": "C2/m", "property": "relaxed structure and formation energy", "method": {"name": "r²SCAN+rVV10", "program": "dft", "known_error": "On compounds of Pa to Cm in our tests, with or without rVV10, it missed over 50 measured formation enthalpies by 0.07 to 0.08 eV per atom and 147 volumes by 2.2% on average. Its competing phases and elements may have used any of our builds. Put on one zero, their energies agreed within 0.13 meV per atom in nine of ten, but about one magnetic run in fifty ended in another state."}, "notes": ["The values with spin–orbit coupling rest on a further run, with no atom moved. All the others leave it out. With Pa to Cm we haven't tested the coupling's effect on the formation energy against measurement, and it can differ much between functionals and between programs.", "The hull is built from a list of measured and predicted phases of these elements, in the same method. Most of those were relaxed by a learned potential and then loosely by DFT, which in a few left the potential's cell as it was.", "In our tests the cohesive energies of Th to Cm missed by up to 1 eV per atom.", "A label such as Cl1 counts that element's sites, in the structure's order.", "Our list of phases has no other structure of this formula, so none was compared.", "Few compounds of Pa have been made, so a missing competing phase is likelier than usual.", "Protactinium has no stable isotope, so this crystal is radioactive.", "Where empty 5f levels set the gap, that in r²SCAN+rVV10 can be far narrower than a hybrid functional's, and we haven't tested it against measurement.", "With spin–orbit coupling a gap in r²SCAN+rVV10 is usually too narrow, so it needn't be nearer the real one than the gap without."], "caution": "Some of these results are doubtful; see the notes after them.", "structure": {"cell": {"a": 13.462, "b": 8.405, "c": 7.291, "beta": 113.3}, "sites": [["Pa", "4i", 0.1931, 0, 0.0058], ["S", "2a", 0, 0, 0], ["Cl", "4i", 0.1286, 0, 0.6372], ["Cl", "4i", 0.2903, 0, 0.3761], ["Cl", "8j", 0.139, 0.313, 0.003]], "relaxed_in": "r²SCAN+rVV10", "before_relaxation": {"source": "a calculated one from the Alexandria database", "space_group": "C2/m", "cell": {"a": 13.56, "b": 8.476, "c": 8.321, "beta": 109.69}, "sites": [["Pa", "4i", 0.1909, 0, 0.0006], ["S", "2a", 0, 0, 0], ["Cl", "4i", 0.133, 0, 0.6827], ["Cl", "4i", 0.2642, 0, 0.3188], ["Cl", "8j", 0.1394, 0.3129, 0]]}}, "values": {"formation_energy_eV_per_atom": -2.052, "energy_above_hull_meV_per_atom": 58, "cohesive_energy_eV_per_atom": 4.53, "band_gap_eV": 1.83, "gap_is_direct": false, "least_direct_gap_eV": 1.85, "density_g_per_cm3": 3.41, "volume_Å3_per_atom": 34.44, "magnetic_order": "none", "formation_energy_with_spin_orbit_eV_per_atom": -2.063, "band_gap_with_spin_orbit_eV": 1.59, "least_direct_gap_with_spin_orbit_eV": 1.61, "dimensions_of_bonding": 2, "is_polar": false, "nearest_neighbours_Å": {"Pa–Cl": 2.48, "Pa–S": 2.58}, "neighbours": {"Pa": "6 Cl at 2.48 to 2.78 Å and 1 S at 2.58 Å [PaCl₆S pentagonal bipyramid]", "S": "2 Pa at 2.58 Å (180° apart)", "Cl1": "1 Pa at 2.48 Å", "Cl2": "1 Pa at 2.49 Å", "Cl3": "2 Pa at 2.73 and 2.78 Å (109° apart)"}, "lowest_mixture_of_other_formulas": [{"formula": "PaCl5", "space_group": "C2/c", "share_of_atoms": 0.873, "formation_energy_eV_per_atom": -2.158, "structure_is_from": "the Materials Project"}, {"formula": "Pa2S5", "space_group": "C2/c", "share_of_atoms": 0.127, "formation_energy_eV_per_atom": -1.776, "structure_is_from": "Alexandria"}], "energy_above_that_mixture_meV_per_atom": 58}, "notes_on_the_results": {"notes": ["DFT reaches this structure both by itself and after a learned potential has taken the relaxation's first steps. No distortion of lower symmetry was looked for, except any that an order of spins or orbitals brings, so the crystal may be unstable against one.", "The crystal's relaxation moved far from the starting structure.", "Through its 1 S and 6 Cl, Pa shares edges with 2 Pa, and a corner with 1 Pa.", "The strongest bonds, judged by their lengths, form layers, and the shortest contact between those is Cl–Cl at 3.24 Å.", "The formation energy is relative to tetragonal Pa, orthorhombic S₈ and Cl₂ molecules.", "No moments survive from a start with parallel spins.", "The band gap is indirect, from the zone-boundary point k = (0.5, 0.5, 0) to the zone-boundary point k = (1, 0, 0). The least direct gap lies at Γ. Here k is in the reciprocal axes of the conventional cell."]}, "run_times": {"relaxation_and_ground_state": ["The learned potential PET-MAD, first guess at the structure, which DFT may not use (11 atoms): 14 s on 4 vCPUs (Intel Xeon).", "r²SCAN+rVV10 single point, 3 runs (11 atoms, 24 k-points): from 8 s to 17 s (spin-polarised) on 4 vCPUs (Intel Xeon), summing to 41 s.", "r²SCAN+rVV10 relaxation, 5 runs (11 atoms): from 4 s (24 k-points, 2 steps) to 15 s (24 k-points, 10 steps) on 16 vCPUs, summing to 41 s.", "r²SCAN+rVV10 single point with band energies, 2 runs (11 atoms, 30 k-points): 11 s (bands at 52 k-points) and 22 s (bands at 76 k-points) on 16 vCPUs (Intel Xeon).", "r²SCAN+rVV10+SOC single point with band energies, 2 runs (11 atoms, 24 k-points): 13 s (bands at 9 k-points) and 21 s (with a search for the band edges over many further k-points) on 16 vCPUs (Intel Xeon).", "Together these used 32 vCPU-minutes."]}}